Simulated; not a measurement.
{"formula": "Ho2Au2Sn", "space_group": "P4_2/mnm", "property": "relaxed structure and formation energy", "method": {"name": "r²SCAN", "program": "our DFT code", "known_error": "On compounds of trivalent lanthanides with 4f in the core in our tests, it missed measured volumes by 1.5% and five formation enthalpies by 0.1 eV per atom on average. Its competing phases and elements may have used any of our builds. Put on one zero, their energies agreed within 0.13 meV per atom in nine of ten, but about one magnetic run in fifty ended in another state."}, "notes": ["A learned potential took the relaxation's first steps, and DFT finished it. No distortion of lower symmetry was looked for, except any that an order of spins or orbitals brings, so the crystal may be unstable against one.", "The values with spin–orbit coupling rest on a further run, with no atom moved. All the others leave it out. The coupling's change in the states at the Fermi level is from a coarse mesh of k-points, which in our tests left it up to 0.06 per eV per atom off.", "The hull is built from a list of measured and predicted phases of these elements, in the same method. Most of those were relaxed by a learned potential and then loosely by DFT, which in a few left the potential's cell as it was.", "The states at the Fermi level are averaged over about 0.1 eV.", "A label such as Ho1 counts that element's sites, in the structure's order.", "Ho is calculated as trivalent, with its 4f electrons held in the core, so their moment and levels are left out. Its PAW file is pslibrary's, regenerated with an added f projector that was set by agreement with VASP.", "Holding 4f in the core leaves false steps in formation energy from one lanthanide to the next. The energy above the hull mostly cancels these steps. r²SCAN puts grey tin, the reference for Sn, about 0.1 eV per atom too far below white tin, the metal (against the real difference in Mehl et al., arXiv:2010.07168). So a metal's formation energy can be about 0.1 eV too high for each Sn atom, as our fit to measured intermetallics also finds, with a wide scatter. That changes its energy above the hull only where elemental Sn is a competing phase. A frozen 4f shell overstates the lanthanides' contraction.", "Its values with spin–orbit coupling are our DFT code's without it, plus the changes that VASP finds in r²SCAN, since our DFT code can't add it with our PAW files that hold 4f electrons in the core."], "caution": "Some of these results are doubtful; see the notes after them.", "structure": {"cell": {"a": 7.822, "c": 7.454}, "sites": [["Ho", "4f", 0.1591, 0.1591, 0], ["Ho", "4g", 0.3185, 0.6815, 0], ["Au", "8j", 0.3722, 0.3722, 0.2258], ["Sn", "4d", 0, 0.5, 0.25]], "relaxed_in": "r²SCAN", "before_relaxation": {"source": "a calculated one from the Materials Project", "space_group": "P4_2/mnm", "cell": {"a": 7.923, "c": 7.486}, "sites": [["Ho", "4f", 0.1575, 0.1575, 0], ["Ho", "4g", 0.3157, 0.6843, 0], ["Au", "8j", 0.3724, 0.3724, 0.2219], ["Sn", "4d", 0, 0.5, 0.25]]}}, "values": {"formation_energy_eV_per_atom": -0.943, "energy_above_hull_meV_per_atom": 39, "band_gap_eV": 0.0, "states_at_fermi_level_per_eV_per_atom": 0.3, "unenhanced_sommerfeld_coefficient_mJ_per_K2_per_mol_of_atoms": 0.72, "density_g_per_cm3": 12.27, "volume_Å3_per_atom": 22.81, "magnetic_order_without_4f_moments": "none", "formation_energy_with_spin_orbit_eV_per_atom": -0.945, "band_gap_with_spin_orbit_eV": 0.0, "states_at_fermi_level_with_spin_orbit_per_eV_per_atom": 0.3, "dimensions_of_bonding": 3, "is_polar": false, "nearest_neighbours_Å": {"Au–Au": 2.83, "Ho–Au": 2.9, "Au–Sn": 3.08}, "neighbours": {"Ho1": "6 Au (2 at 2.90 and 4 at 3.05 Å), 4 Sn at 3.48 Å and 3 Ho (1 at 3.52 and 2 at 3.74 Å)", "Ho2": "6 Au (2 at 2.94 and 4 at 2.98 Å), 4 Sn at 3.42 Å and 2 Ho at 3.74 Å", "Au": "2 Au at 2.83 and 3.37 Å, 6 Ho at 2.90 to 3.05 Å and 2 Sn at 3.08 Å", "Sn": "4 Au at 3.08 Å and 8 Ho (4 at 3.42 and 4 at 3.48 Å)"}, "shortest_distances_of_other_pairs_Å": {"Sn–Sn": 3.73}, "lowest_mixture_of_other_formulas": [{"formula": "HoAuSn", "space_group": "F-43m", "share_of_atoms": 0.6, "formation_energy_eV_per_atom": -0.972, "structure_is_from": "the Materials Project"}, {"formula": "HoAu", "space_group": "Cmcm", "share_of_atoms": 0.4, "formation_energy_eV_per_atom": -0.996, "structure_is_from": "the Materials Project"}], "energy_above_that_mixture_meV_per_atom": 39}, "notes_on_the_results": {"notes": ["The formation energy is relative to hcp Ho (taken without spin, though weak 5d moments would lower that metal by about 20 meV per atom in r²SCAN with 4f frozen), fcc Au and grey Sn.", "Learned potentials relaxed some other structures of this formula and put them higher, and DFT didn't calculate them, so one may still be lower. The nearest is in space group P4/mbm, and is estimated to lie about 50 meV per atom higher.", "The relaxed crystal is itself among the listed phases, one from the Materials Project, and the Materials Project or the COD lists a sample in its space group.", "No lower state came from starting with parallel spins."]}, "run_times": {"relaxation_and_ground_state": ["The learned potential PET-OMat, first guess at the structure, which DFT may not use (20 atoms): 12 s on 4 vCPUs (Intel Xeon).", "Our DFT code, r²SCAN single point, 2 runs (20 atoms): 22 s (5×5×5 k-mesh, light settings) and 27 s (3×3×3 k-mesh, spin-polarised) on 4 vCPUs (AMD EPYC).", "Our DFT code, r²SCAN single point, 3 runs (20 atoms): from 14 s to 17 s (both of those: 5×5×5 k-mesh, spin-polarised, light settings) on 16 vCPUs (AMD EPYC), summing to 46 s.", "Our DFT code, r²SCAN relaxation (20 atoms, 5×5×5 k-mesh, 7 steps): 29 s on 16 vCPUs (AMD EPYC).", "Our DFT code, r²SCAN single point with band energies (20 atoms, 96 k-points, bands at 58 k-points): 23 s on 16 vCPUs (AMD EPYC)."]}}